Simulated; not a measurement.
{"material": "amorphous Y₂O₃", "defect": "Yb in place of Y", "method": "These results are calculated by density functional theory, in the hybrid HSE06 unless a key names another functional. The film is modelled by 6 periodic cells, with no surface, which were chosen from 12 for a low energy and a wide gap. First the learned potential PET-MAD-S 1.6 quenched them from the melt at about 600 K/ps, with springs to keep hot anions from pairing. r²SCAN then aged each by keeping whichever of over 100 local disturbances lowered it, and r²SCAN+rVV10 relaxed it to zero stress. Plain r²SCAN then relaxed its atoms once more. Each site is a random Y atom of a cell. The film only relaxes about the defect, and isn't melted or annealed with it, so an impurity that was there during growth may be bonded otherwise. Our plane-wave PAW DFT code relaxed each charge at fixed volume and spin, first in r²SCAN (500 eV) from distorted starts and from the neighbouring charges' structures, and then in HSE06 (450 eV) from the best of those, at the k-point (¼, ¼, ¼), with Γ too for the band edges. Spin–orbit coupling and zero-point motion are left out. Charged cells have Kumagai and Oba's correction, and vertical levels that of Gake et al., both in our own code, with the film's dielectric constants from perturbation theory in r²SCAN, at Γ in one to three of its cells.", "known_error": "In our tests, mostly on vacancies, H and main-group guests in oxides and nitrides, a site's thermodynamic level in HSE06 moved by 0.05 eV in VASP at the same structures (root mean square), by 0.2 in a cell four times as large, and by 0.2 with 60% more starts, which moved a mean of six sites by 0.1. Most hardly moved, and a few by 1 eV or more. Those starts moved HSE06's vertical levels by 0.4 eV, and formation energies in both HSE06 and r²SCAN by 0.2, apart from two sites in Si₃N₄. Where we compared them, HSE06's gaps of such cells lay from about 1.5 eV under measured ones (SiO₂ and AlN) to about 1 over (Nb₂O₅), so whether a level near an edge is in a real film's gap isn't settled.", "check_against_measurements": "In HSE06, eleven vertical levels in amorphous oxides were 0.9 eV from measured absorption, photoemission and detrapping energies (root mean square), which misses our bar of 0.6, though an absorption also has the attraction that these leave out. The error in a change was 1.2 eV, against 2.1 for predicting none. HSE06's thermodynamic levels in two silicate glasses failed against redox potentials in melts: under 80% of pairs were in order, and changes were worse than predicting none. A melt compensates each charge and these cells don't, and the errors follow the defect's charge, by about 1 eV for each unit.", "warnings": ["Where a relaxed state has an unpaired hole on the film's anions, its spin was only tried parallel to the 4f shell's."], "definitions": "A level is the Fermi level at which two relaxed charges are equal in energy, whatever barrier lies between them. A vertical level keeps the atoms of its first charge, and has no attraction between electron and hole. Each method's edges are its own highest filled and lowest empty levels of the same cell with nothing added. They can be tail states, and they and the film's own traps can lie on the miscoordinated atoms that a fast quench leaves. U is the level at which a charge gains an electron less that at which it loses one. It is given only at sites where every carrier is on or beside the defect, and the spin on the Yb changes in both steps with no bond between anions made or broken, so its mean needn't be the difference of the mean levels. A carrier counts as spread if under about half of it lies in a sphere of 15 atoms' volume. So small a cell can't hold a shallow, hydrogen-like state. A state with no unpaired electron is spin-restricted. Each method has its own state of each charge, which is the lowest that it found, except that one with a spread carrier has to be 0.7 eV lower to count, and one with a carrier trapped elsewhere 0.5 eV. Charges that weren't tried can be lower, as the film itself can trap further carriers. A bond is any contact within 0.45 Å of the covalent radii's sum that no third atom bridges at over 80°. Formation energies have the Fermi level at the method's own valence edge, and exchange atoms with fcc Yb and hcp Y. They leave out what the glass itself gained, where undoing the defect shows a gain. If the Yb held all the change, its formal valence would be the charge plus 3. An atom's spin or share is that in its Voronoi cell.", "charges_tried": ["+1", "0", "−1"], "site": "3 of 6", "place_angstrom": [3.05, 3.69, 1.46], "bonds_of_the_Y_that_was_there_in_r2scan": "O at 2.16, O at 2.21, O at 2.24, O at 2.25, O at 2.41, O at 2.49 Å", "the_host_cells_atoms_by_number_of_bonds_in_r2scan": {"O": {"3": 8, "4": 50, "5": 5}, "Y": {"5": 8, "6": 29, "7": 5}}, "structure_before_relaxing_made_from_the_r2scan_host": {"lattice_angstrom": [[11.461, 0.265, 0.094], [0.265, 11.883, 0.125], [0.094, 0.125, 11.383]], "positions_angstrom": {"O1": [6.71, 1.31, 3.44], "O2": [4.58, 6.41, 10.09], "O3": [4.72, 5.18, 1.33], "O4": [3.62, 2.58, 8.12], "O5": [1.41, 2.02, 0.9], "O6": [9.84, 6.15, 3.15], "O7": [6.94, 0.76, 10.71], "O8": [3.59, 11.79, 5.67], "O9": [6.37, 10.37, 5.08], "O10": [2.15, 11.18, 8.25], "O11": [0.48, 10.54, 5.51], "O12": [2.15, 4.86, 11.24], "O13": [4.15, 1.92, 2.2], "O14": [1.6, 4.61, 2.91], "O15": [4.21, 11.12, 2.87], "O16": [2.88, 2.6, 5.21], "O17": [5.67, 2.54, 5.7], "O18": [8.7, 9.06, 3.64], "O19": [7.42, 6.36, 9.62], "O20": [11.04, 9.71, 8.73], "O21": [11.28, 8.02, 6.42], "O22": [7.31, 3.06, 0.83], "O23": [10.63, 5.05, 0.71], "O24": [3.86, 7.91, 2.62], "O25": [1.41, 9.98, 10.68], "O26": [9.98, 2.4, 0.68], "O27": [8.78, 3.75, 6.61], "O28": [8.49, 0.6, 5.7], "O29": [8.32, 6.71, 6.5], "O30": [1.1, 4.23, 8.65], "O31": [-0.27, 1.74, 9.38], "O32": [0.36, 8.18, 3.08], "O33": [2.91, 9.12, 5.62], "O34": [4.68, 5.31, 4.42], "O35": [1.42, 7.47, 0.61], "O36": [7.16, 11.08, 1.8], "O37": [1.02, 0.93, 3.74], "O38": [6.87, 3.22, 9.31], "O39": [7.2, 8.75, 0.53], "O40": [5.21, 5.1, 7.82], "O41": [10.17, 2.69, 3.69], "O42": [10.24, 11.42, 3.48], "O43": [10.7, 6.84, 9.01], "O44": [4.76, 9.11, 8.6], "O45": [5.89, 11.78, 7.91], "O46": [9.0, 0.25, 9.08], "O47": [8.81, 9.64, 6.3], "O48": [10.35, 11.24, 0.39], "O49": [10.15, 7.96, 0.41], "O50": [6.57, 7.58, 3.22], "O51": [7.8, 4.4, 3.88], "O52": [0.31, 1.78, 6.39], "O53": [4.58, 9.03, 11.45], "O54": [4.51, 3.21, 10.85], "O55": [9.44, 4.22, 9.52], "O56": [1.48, 11.01, 1.97], "O57": [2.05, 7.65, 8.48], "O58": [11.37, 4.82, 5.98], "O59": [4.24, 12.1, 10.81], "O60": [2.87, 5.96, 6.44], "O61": [7.75, 5.72, 1.06], "O62": [5.25, 7.91, 6.1], "O63": [7.92, 9.5, 9.15], "Y64": [11.04, 1.03, 2.0], "Y65": [9.46, 8.31, 7.87], "Y66": [5.46, 9.4, 2.04], "Y67": [8.03, 11.24, 3.84], "Y68": [7.23, 8.31, 5.23], "Y69": [8.01, 11.31, 7.62], "Y70": [7.66, 2.53, 5.04], "Y71": [4.81, 10.2, 6.58], "Y72": [10.77, 3.45, 7.81], "Y73": [10.59, 9.27, 4.7], "Y74": [9.08, 3.98, 2.0], "Y75": [9.42, 5.37, 5.15], "Y76": [1.3, 9.39, 7.14], "Y77": [3.5, 6.97, 0.63], "Y78": [10.61, 0.78, 5.13], "Y79": [6.14, 5.49, 2.93], "Y80": [0.55, 7.94, 10.06], "Y81": [7.42, 4.87, 7.98], "Y82": [0.34, 3.37, 10.84], "Y83": [11.73, 9.68, 1.36], "Y84": [4.22, 4.07, 6.13], "Y85": [2.85, 0.4, 1.17], "Y86": [11.43, 11.69, 9.73], "Y87": [4.18, 7.09, 7.9], "Y88": [8.35, 10.78, 11.15], "Y89": [3.31, 4.37, 9.44], "Y90": [0.86, 6.01, 7.26], "Y91": [8.53, 7.68, 1.98], "Y92": [6.23, 4.71, 11.03], "Y93": [2.33, 1.22, 7.0], "Y94": [0.31, 6.13, 2.0], "Y95": [6.3, 8.26, 10.08], "Y96": [3.45, 10.3, 9.93], "Y97": [6.14, 1.29, 1.32], "Y98": [5.28, 1.55, 9.31], "Y99": [0.92, 3.1, 4.39], "Y100": [3.65, 7.23, 4.65], "Y101": [4.55, 1.22, 4.29], "Y102": [9.39, 6.13, 10.63], "Y103": [8.68, 2.21, 10.31], "Y104": [2.3, 10.75, 4.1], "Yb105": [3.05, 3.69, 1.46]}}, "gap_in_hse06_ev": 5.29, "gap_in_r2scan_ev": 4.3, "levels": [{"charges": "+1/0", "above_valence_edge_in_hse06_ev": 0.44, "below_conduction_edge_in_hse06_ev": 4.85, "above_valence_edge_in_r2scan_ev": 0.12, "notes_on_hse06": ["Here the spin changes on the atoms beside the Yb, and hardly on the Yb itself."]}, {"charges": "0/−1", "above_valence_edge_in_hse06_ev": 4.66, "below_conduction_edge_in_hse06_ev": 0.63, "above_valence_edge_in_r2scan_ev": 3.31}], "vertical_levels": [{"from_charge": "+1", "to_charge": "0", "above_valence_edge_in_hse06_ev": 1.99, "below_conduction_edge_in_hse06_ev": 3.31}, {"from_charge": "0", "to_charge": "−1", "above_valence_edge_in_hse06_ev": 5.76, "below_conduction_edge_in_hse06_ev": -0.47, "notes_on_hse06": ["Here it lies within the conduction band."]}, {"from_charge": "−1", "to_charge": "0", "above_valence_edge_in_hse06_ev": 3.42, "below_conduction_edge_in_hse06_ev": 1.87}], "states_in_hse06": [{"charge": "+1", "unpaired_electrons": 2, "carriers": "on or beside the defect", "lowest_of_the_charges_tried_at_fermi_levels": "below 0.44 eV", "formation_energy_in_r2scan_ev": 0.89, "correction_included_in_hse06_ev": 0.15, "bonds_of_the_added_Yb": "O at 2.15, O at 2.16, O at 2.17, O at 2.22, O at 2.40, O at 2.40 Å", "atoms_with_most_spin": [{"atom": "Yb105", "spin": 0.98}, {"atom": "O12", "spin": 0.6, "from_the_added_atom_angstrom": 2.2, "bonds": "Yb at 2.16, Y at 2.24, Y at 2.50, Y at 2.86 Å"}, {"atom": "O54", "spin": 0.35, "from_the_added_atom_angstrom": 2.4, "bonds": "Y at 2.16, Y at 2.36, Yb at 2.40, Y at 2.64 Å"}], "other_minima": [{"uncorrected_energy_over_this_in_hse06_ev": 0.26, "unpaired_electrons": 2}], "unpaired_electrons_tried_in_either_method": [2], "starts": {"HSE06": 3, "r²SCAN": 9}, "largest_force_ev_per_angstrom": 0.04, "relaxed_positions_of_atoms_that_moved_over_0.15_angstrom": {"O12": [2.31, 4.76, 11.18], "O54": [4.31, 3.36, 10.86], "Y89": [3.3, 4.34, 9.22]}}, {"charge": "0", "unpaired_electrons": 1, "carriers": "on or beside the defect", "lowest_of_the_charges_tried_at_fermi_levels": "above 0.44 eV and below 4.66 eV", "formation_energy_in_r2scan_ev": 1.01, "bonds_of_the_added_Yb": "O at 2.12, O at 2.19, O at 2.22, O at 2.22, O at 2.39, O at 2.45 Å", "atoms_with_most_spin": [{"atom": "Yb105", "spin": 0.98}], "unpaired_electrons_tried_in_either_method": [1], "starts": {"HSE06": 1, "r²SCAN": 8}, "largest_force_ev_per_angstrom": 0.014}, {"charge": "−1", "unpaired_electrons": 0, "carriers": "on or beside the defect", "lowest_of_the_charges_tried_at_fermi_levels": "above 4.66 eV", "formation_energy_in_r2scan_ev": 4.32, "correction_included_in_hse06_ev": 0.06, "bonds_of_the_added_Yb": "O at 2.25, O at 2.27, O at 2.32, O at 2.33, O at 2.59, O at 2.70 Å", "unpaired_electrons_tried_in_either_method": [0], "starts": {"HSE06": 1, "r²SCAN": 9}, "largest_force_ev_per_angstrom": 0.018, "relaxed_positions_of_atoms_that_moved_over_0.15_angstrom": {"O14": [1.49, 4.66, 3.01]}}]}